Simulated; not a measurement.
{"formula": "K2NpSnCl8", "space_group": "P2/m", "property": "magnetic ground state among collinear orders", "method": {"name": "r²SCAN+U (U = 1 eV on Np)", "program": "dft", "known_error": "Our tests don't give its error for the magnetic order of a compound of Np or Pu, and it can choose the wrong order, or give one to a crystal that really has none."}, "notes": ["The moments are spins alone, and a site's is that within a sphere whose radius is about 0.4 of its atom's shortest bond.", "The values with spin–orbit coupling rest on a further run, with no atom moved and the spins started along c. All the others leave it out. A small change in an actinide's spin doesn't show that the coupling matters little.", "The moments on neptunium are the spins alone, without the orbital moment, which opposes the spin and is usually as large or larger. The real moments on neptunium, and their order, may be quite different, or they may vanish."], "caution": "Some of these results are doubtful; see the notes after them.", "values": {"magnetic_order": "ferromagnetic", "kind_of_order_is_decided_in_this_method": false, "net_moment_μB_per_formula_unit": 3.0, "magnetisation_T": 0.086, "site_moments_μB": {"Np": 2.88}, "with_spin_orbit": {"sizes_of_spin_moments_μB": {"Np": 2.73}, "net_spin_moment_μB_per_formula_unit": 2.87}, "without_it_on_the_same_k_points": {"sizes_of_spin_moments_μB": {"Np": 2.88}, "net_spin_moment_μB_per_formula_unit": 3.0}}, "structure": {"cell": {"a": 6.614, "b": 8.742, "c": 7.006, "beta": 92.16}, "sites": [["K", "2i", 0, 0.2537, 0], ["Np", "1g", 0.5, 0, 0.5], ["Sn", "1h", 0.5, 0.5, 0.5], ["Cl", "2m", 0.2772, 0, 0.1862], ["Cl", "2n", 0.2572, 0.5, 0.1839], ["Cl", "4o", 0.2797, 0.2242, 0.6346]], "relaxed_in": "r²SCAN+U (U = 1 eV on Np)", "starting_structure": "a calculated one from the Alexandria database"}, "ground_state": {"method": "r²SCAN+U", "program": "dft", "energy_above_hull_meV_per_atom": 105}, "notes_on_the_results": {"notes": ["The lowest orders that were compared lie within 1 meV per magnetic atom of each other, so in this method the crystal would order only below about 10 K, if at all, unless other pairs of spins couple more strongly.", "The magnetic order is undecided, since the lowest states are too close to rank with confidence. One of them has opposed spins and no net moment, and the values are for another.", "This is the lowest state found from nine collinear starts. With the full k-points, and relaxed only where that promised a gain, the best other state, in which the share of Np–Np pairs that are opposed is all at 6.61 Å, all at 7.01 Å and none at 8.74 Å, lies within 0.1 meV per Np of it.", "The electrons with a U may settle in several states, and this is the lowest that a search found in this cell."]}}